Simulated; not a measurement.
{"fragment": "HCOOH", "formula": "CH2O2", "covered_by": "(MeCp)*, 3 in the cell, or 1.7 a nm²", "abbreviations": {"MeCp": "methylcyclopentadienyl, C6H7"}, "face": "Rh(211)", "about": "Part of a network of reactions for the thermal atomic layer deposition of Rh on itself. The slab was cut from the crystal at rev-vdW-DF2's lattice (a = 3.811 Å), and is 8.4 Å thick, with its lowest 50% of atoms held. It has (111) terraces three atoms wide, between (100) steps. In rev-vdW-DF2's tests of this slab with Cl, CO and an adatom, a finer k-mesh than the energies' moved an energy of adsorption by up to 0.02 eV (1.3%), a wider cell (where the site was the same) by 0.006 eV (0.4%), and more held layers by 0.03 eV (1.7%), where the percentages are of those energies' mean size. The clean slab has no moment in rev-vdW-DF2, but r²SCAN+rVV10 has a magnetic state that is 2 meV an atom lower, which isn't used.", "method": "Plane-wave PAW DFT in our DFT code. rev-vdW-DF2 made the structures and vibrations, from starts that learned potentials proposed, and r²SCAN+rVV10, optB88-vdW and RPBE are single points on those structures. optB88-vdW is close kin to rev-vdW-DF2, so their agreement shows little. RPBE has no dispersion, so it binds large fragments too weakly, to the slab and to each other. A star marks what is adsorbed. Energies are electronic, with no zero-point energy unless they say so. PET-MAD ran with D3 dispersion. The slab is Rh120, with its lowest 60 atoms held, in a cell of 1.78 nm² by 25 Å, with a dipole correction. Its k-mesh is 2×2 shifted for structures and 2×2 shifted for energies, which are extrapolated from a Gaussian smearing of 0.2 eV. Each energy had a search for lower electronic states. rev-vdW-DF2's also tested for a magnet, and the other methods have spin only where it found one. In a bond or a structure the slab's atoms are marked (s) and the layer's (l), and z is from the slab's highest atom under the layer alone. Atoms count as bonded within 1.22 times the sum of their covalent radii plus 0.1 Å, and hollows of different stacking aren't told apart. Wavenumbers are with the slab held still, so by the reduced mass the stretch of a bond to one of its atoms is too low, by up to about half where that atom is much the lighter. The layer is held still too, so the stretch of a heavy atom's bond to one of its light atoms can be several times too low. The layer's copies are spectators, and whatever the equation names is added to them. Every structure has that same count, which stay whole on the slab but are arranged anew, and its energy is taken against the layer alone, as its own search arranged it, which needn't be the lowest way. What is added can squeeze the spectators into the rest of a small cell, which can cost more than on a wide face at this coverage. Only a metal atom that is added, bare or in a complex, may bond to spectators, and not if one of its ligands is their like. Any other bond to one counts as another species, and so as another step. Whether such a layer would form, or last at a process's temperature, isn't tested here.", "the_layer_alone_in_rev-vdW-DF2": {"copies_by_their_bonds": {"C to 1 Rh (×5)": 3}}, "known_errors": ["Against 9 binding energies of H, O and small molecules on Ru, Rh and Ir, derived from measurements, the mean absolute error was 0.33 eV (29% of the mean size) in rev-vdW-DF2, 0.49 (43%) in r²SCAN+rVV10, 0.33 (29%) in optB88-vdW and 0.29 (25%) in RPBE. In rev-vdW-DF2, all of them were too strong. RPBE's error is mostly that of NH₃ and two alkanes, which it binds too weakly or not at all. In rev-vdW-DF2, 7 differences between them of over 0.2 eV (0.61 on average) were 25% off, and 100% had the right sign. So rev-vdW-DF2 missed our pass mark (0.2 eV and 25%, with differences under 50% off and 85% right in sign). Trends between faces are barely tested. No measured case had a halogen, a precursor or a large ligand, or was on Mo or a compound.", "That check is of clean faces. Among spectators only two values were checked, water's binding among O on Ru and CO's barrier to burning among O on Rh (with 0.44 of a layer, against the measured 0.5), and the mean absolute error was 0.18 eV (20% of the mean size) in rev-vdW-DF2, 0.33 (37%) in r²SCAN+rVV10, 0.18 (21%) in optB88-vdW and 0.27 (30%) in RPBE. These are too few for a pass.", "A lower arrangement may exist. A fragment that is no step's reactant has seldom had such a start.", "Of 161 random states and tops on covered faces, a search twice as long from another seed found one lower by over 0.1 eV for 29 (18%), by 1.12 eV at most, and only a higher one for 25. It found one for 1 of the 2 that had none.", "In 14 random cases with no spin in the narrower cells, VASP's r²SCAN+rVV10 gave the saddles' heights over their two ends within 0.008 eV of this program's on average (1.0% of their mean size), and 0.04 eV at worst."], "search": "The learned potential PET-MAD relaxed 66 starts, and then 32 changes to the lowest. Some were set aside, as it broke up (1 start). Another learned potential relaxed the lowest again. DFT relaxed 4 of the proposed structures.", "reaction": "HCOOH(g) → HCOOH*", "its_energy_eV": {"covered": {"rev-vdW-DF2": -1.02, "r²SCAN+rVV10": -1.2, "optB88-vdW": -1.08, "RPBE": -0.28, "range": "0.92 eV, 103% of their mean size (0.18 eV without RPBE)", "signs": "agree"}, "clean": {"rev-vdW-DF2": -1.0, "r²SCAN+rVV10": -1.19, "optB88-vdW": -1.03, "RPBE": -0.38}}, "rise_from_the_clean_face_eV": {"rev-vdW-DF2": -0.02, "r²SCAN+rVV10": 0.0, "optB88-vdW": -0.05, "RPBE": 0.11, "range": "0.16 eV, of values near zero (0.05 eV without RPBE)", "signs": "differ, but only by RPBE's"}, "in_rev-vdW-DF2": {"bonded": "O to 1 Rh", "bonded_on_the_clean_face": "O to 1 Rh", "bonds_to_the_slab_Å": {"O1–Rh(s)": [2.15]}, "own_bonds_Å": {"O1–C2": 1.24, "C2–H3": 1.1, "C2–O4": 1.31, "O4–H5": 1.03}, "bader_charge_e": -0.06, "bader_charges_e": {"O1": -1.11, "C2": 1.55, "H3": 0.09, "O4": -1.12, "H5": 0.54}, "work_function_eV": {"the_layer_alone": 4.05, "with_it": 3.89}, "wavenumbers_cm-1": "48 62 95 142 250 267 652 744 961 1122 1274 1341 1598 2676 2992", "to_the_nearest_spectators_Å": ["O1–H(l) 2.69", "O4–H(l) 2.96", "O4–H(l) 2.99"], "structure_Å": "O1 0.00 0.00 2.10; C2 1.11 0.20 2.61; H3 1.22 0.26 3.70; O4 2.25 0.36 1.98; H5 2.12 0.31 0.96; Rh(s) -0.30 -0.09 -0.03; H(l) -1.41 -2.30 2.11; H(l) 4.93 -0.90 2.06; H(l) 2.23 3.32 1.60"}, "notes": ["Some of the clean face's values are from a cell of another width."], "run_times": ["a search for a fragment's layers with the learned potential PET-MAD (250 atoms): 10,582 s on 16 vCPUs (AMD EPYC).", "anneals by molecular dynamics, and relaxations with a learned potential, and not DFT (159 atoms): 96 s on one shared H100.", "relaxations with a learned potential, and not DFT, 2 runs (159 to 164 atoms): 2 s each on one shared H100.", "rev-vdW-DF2 relaxation of a slab in our DFT code, 8 runs (159 to 164 atoms): 302 to 1,196 s each on 16 vCPUs (AMD EPYC, Intel Xeon).", "rev-vdW-DF2 single point on a slab in our DFT code, with a search for lower electronic states, 4 runs (159 to 164 atoms): 113 to 1,054 s each on 16 vCPUs (AMD EPYC, Intel Xeon).", "a search for a fragment's poses with the learned potential PET-MAD (125 atoms): 779 s on 16 vCPUs (AMD EPYC).", "a search for a fragment's poses among spectators with the learned potential PET-MAD (164 atoms): 591 s on 16 vCPUs (Intel Xeon).", "r²SCAN+rVV10 single point on a slab in our DFT code, with a search for lower electronic states, 2 runs (159 to 164 atoms): 425 to 660 s each on 16 vCPUs (AMD EPYC, Intel Xeon).", "optB88-vdW single point on a slab in our DFT code, with a search for lower electronic states, 2 runs (159 to 164 atoms): 123 s each on 16 vCPUs (AMD EPYC).", "RPBE single point on a slab in our DFT code, with a search for lower electronic states, 2 runs (159 to 164 atoms): 156 to 252 s each on 16 vCPUs (Intel Xeon).", "rev-vdW-DF2 force constants of an adsorbate by finite differences in our DFT code (164 atoms): 1,607 s on 16 vCPUs (AMD EPYC)."]}